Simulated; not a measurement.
{"formula": "ZrTa2Mo", "space_group": "Immm", "property": "electric field gradients and quadrupole couplings", "method": {"name": "r²SCAN", "program": "dft", "known_error": "In our tests on 74 crystals, 83 quadrupole couplings of various elements lay typically 10% from the measured ones, and within 25% four times in five, though small ones can be far off."}, "notes": ["The gradients are for atoms at rest. Vzz is the tensor's principal value of largest size. A coupling is the size of eQVzz/h, for the isotope's tabulated quadrupole moment Q (Stone, IAEA, INDC(NDS)-0833, 2021).", "Spin–orbit coupling is left out, which can move the gradients at and beside Ta. In our tests it moved some heavy elements' by next to nothing, and Bi's in Bi₂Se₃ by over half."], "caution": "Some of these results are doubtful; see the notes after them.", "values": {"sites": {"Zr": {"Vzz_1e21_V_per_m2": 5.4, "asymmetry": 0.84, "isotope": "91Zr", "quadrupole_coupling_size_MHz": 23.0, "highest_NQR_line_MHz": 6.23}, "Ta": {"Vzz_1e21_V_per_m2": 5.32, "asymmetry": 0.55, "isotope": "181Ta", "quadrupole_coupling_size_MHz": 407, "highest_NQR_line_MHz": 84.6}, "Mo": {"Vzz_1e21_V_per_m2": 5.07, "asymmetry": 0.88, "Vzz_axis": "along b", "isotope": "95Mo", "quadrupole_coupling_size_MHz": 2.7, "highest_NQR_line_MHz": 0.727}}}, "structure": {"cell": {"a": 3.278, "b": 4.763, "c": 9.463}, "sites": [["Zr", "2a", 0, 0, 0], ["Ta", "4j", 0.5, 0, 0.2692], ["Mo", "2c", 0.5, 0.5, 0]], "relaxed_in": "r²SCAN", "starting_structure": "a calculated one from the Alexandria database"}, "ground_state": {"method": "r²SCAN", "program": "dft", "energy_above_hull_meV_per_atom": 101, "magnetic_order": "none"}, "notes_on_the_results": {"notes": ["By Löwdin's projections, Mo's d orbitals hold 5.50 electrons, and dxy + dx²−y² − (dxz + dyz)/2 − dz² is +0.03, with z along the axis of Vzz. These counts move charge from anions to cations, so they compare only between sites with like neighbours, and to about 0.03 electron. A positive imbalance makes Vzz more positive, but uneven p orbitals, which aren't counted, often outweigh it.", "At Zr and Ta, a coarser mesh of k-points may change the gradient by up to a quarter, or by 0.04 × 10²¹ V/m² where it is small.", "Where the asymmetry is near 1, Vzz's sign and axis say little."]}, "run_times": {"this_property": ["r²SCAN single point with electric field gradients, 2 runs (4 atoms): 7 s (5,184 k-points) and 14 s (13,824 k-points) on 16 vCPUs (AMD EPYC).", "r²SCAN single point (4 atoms, 2,880 k-points): 40 s on 4 vCPUs (Intel Xeon).", "Together these used 8.3 vCPU-minutes."]}}